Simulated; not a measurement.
{"formula": "SnVO4", "space_group": "Cmmm", "property": "effective masses", "method": {"name": "r²SCAN+U without spin–orbit coupling or phonons, as the bare bands' conductivity masses, averaged over each edge's carriers at 300 K", "program": "The DFT code and BoltzTraP2 26.3.1", "known_error": "We have no test on magnets, whose masses depend strongly on the functional and the U."}, "notes": ["A carrier's mass is the harmonic mean over directions.", "The distance to the next band is the least at one k-point, among the states within 0.1 eV of the edge.", "A density-of-states mass is that of one band with both spins which would hold as many carriers.", "The moments are held in their order, which a real crystal may have lost at 300 K. Another order, even of nearly the same energy, can halve or double a heavy mass.", "These masses can depend strongly on the U, and with the same U two codes differed by a quarter in one of our tests. Real carriers in such a crystal may hop as small polarons, which are left out.", "Coordinates of k are in the reciprocal axes of the conventional cell.", "The remaining notes are on the crystal's structure and ground state.", "r²SCAN+U can choose the wrong magnetic order, or give one to a crystal that really has none.", "A U can give moments to a compound with one d electron that really has none, as it does the metal SrVO₃, and VO₂, whose ions really pair."], "caution": "Some of these results are doubtful; see the notes after them.", "values": {"electron_mass_mₑ": 2.7, "electron_masses_by_direction_mₑ": {"along a": 1.3, "along c": 3.4, "along b": 16}, "electron_density_of_states_mass_mₑ": 6.2, "effective_density_of_conduction_states_at_300_K_per_cm3": 3.9e+20, "conduction_bottom_at": "near k = (0.53, 0, 0.1)", "distance_to_the_next_conduction_band_of_its_spin_eV": 0.5, "distance_to_the_conduction_bottom_of_the_other_spin_eV": 0.82, "hole_mass_mₑ": 2.3, "hole_masses_by_direction_mₑ": {"along c": 1.1, "along b": 5.0, "along a": 5.6}, "hole_density_of_states_mass_mₑ": 3.0, "effective_density_of_valence_states_at_300_K_per_cm3": 1.3e+20, "valence_top_at": "near k = (0, 1, 0.22)", "distance_to_the_next_valence_band_of_its_spin_eV": 1.19, "distance_to_the_valence_top_of_the_other_spin_eV": 0.74}, "structure": {"cell": {"a": 6.476, "b": 6.521, "c": 3.107}, "sites": [["Sn", "2a", 0, 0, 0], ["V", "2c", 0.5, 0, 0.5], ["O", "4h", 0.208, 0, 0.5], ["O", "4i", 0, 0.3138, 0]], "relaxed_in": "r²SCAN+U (U = 1 eV on V)", "starting_structure": "a calculated one from the Materials Project"}, "ground_state": {"method": "r²SCAN+U", "program": "dft", "energy_above_hull_meV_per_atom": 24, "magnetic_order": "ferromagnetic"}, "notes_on_the_results": {"notes": ["The gap of these bands, 1.16 eV, is well under HSE06's, 2.74, but HSE06 can overstate the gaps of such compounds, so either may be the nearer."]}, "run_times": {"this_property": ["r²SCAN+U single point with band energies, 2 runs (6 atoms, 576 k-points, spin-polarised): 11 s (bands at 2 k-points) and 19 s (bands at 142 k-points) on 4 vCPUs (AMD EPYC).", "r²SCAN+U single point with band energies, 4 runs (6 atoms, 576 k-points, spin-polarised): from 5 s (bands at 284 k-points) to 9 s (bands at 263 k-points) on 16 vCPUs (AMD EPYC), summing to 29 s.", "BoltzTraP2, band interpolation and Boltzmann transport (6 atoms, 3 bands, 649 irreducible k-points): 8 s on 4 vCPUs (AMD EPYC).", "Together these used 10 vCPU-minutes."]}}